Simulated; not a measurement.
{"formula": "BaIrSnGe", "space_group": "P4/nmm", "property": "orbital make-up of the electronic states", "method": {"name": "r²SCAN, with Löwdin's projections of the states", "program": "our DFT code", "known_error": "In our tests on 61 crystals, our DFT code and VASP agreed within 0.05 eV on a centre and 1 point on a share nine times in ten, but another choice of orbitals often changes a share by 10 to 60% of itself, and typically moves a centre by 0.1 eV, or by 0.3 for an early metal's d and 0.7 for a metal's p."}, "notes": ["Our DFT code projects the states on free atoms' orbitals, made orthogonal by Löwdin's method, and our own script averages over energy, so counts and shares are approximate.", "A shell's centre is the mean energy of the middle 80% of its filled states, over all its element's atoms, and its marks are the means around their 10% and 90% points. Its count includes its share of the bonds, so a formally empty shell has one too.", "Energies are from the Fermi level, and states are counted down to −12 eV, or −17 for Ba 5p, Sn 5s, Sn 5p, Ge 4s and Ge 4p. A shell may have gaps between its marks, so its centre is a mean and needn't be a level. Weight in a distant band can pull a mark far out, and the centre too.", "Densities of states are of both spins, and are converged to about 5%, except beside narrow peaks and in dips. Those at the Fermi level are averaged over about 0.1 eV, so beside a steep edge they take in its tail.", "The rest of the states lies in shells that aren't named, such as most elements' outer s, or in no orbital, as between the atoms. Most metals' empty p shells aren't projected on, so their neighbours' counts and shares take in part of that weight.", "The empty d shell of Ba is projected on for the shares, and not for the counts.", "The d shell of Ba is wide enough to take in part of the neighbours' states, so its weight at the Fermi level can be too high.", "These states are calculated without spin–orbit coupling, which would split Ba 5p, Ir 5d and Sn 5p."], "values": {"filled_shells": {"Ba 5p": {"electrons_per_atom": 6.0, "centre_eV": -13.97, "lower_mark_eV": -14.2, "upper_mark_eV": -13.5}, "Ir 5d": {"electrons_per_atom": 8.1, "centre_eV": -3.01, "lower_mark_eV": -5.4, "upper_mark_eV": -1.3}, "Sn 5s": {"electrons_per_atom": 1.5, "centre_eV": -7.01, "lower_mark_eV": -9.5, "upper_mark_eV": -2.9}, "Sn 5p": {"electrons_per_atom": 2.9, "centre_eV": -2.31, "lower_mark_eV": -7.3, "upper_mark_eV": -0.4}, "Ge 4s": {"electrons_per_atom": 1.6, "centre_eV": -8.94, "lower_mark_eV": -10.5, "upper_mark_eV": -2.9}, "Ge 4p": {"electrons_per_atom": 3.1, "centre_eV": -3.42, "lower_mark_eV": -6.2, "upper_mark_eV": -1.0}}, "states_at_the_fermi_level_per_eV_per_atom": 0.37, "mean_states_per_eV_per_atom_in_ranges_from_the_fermi_level": {"−1.5 to 0 eV": 0.58, "−0.3 to 0 eV": 0.31, "0 to 0.3 eV": 0.39, "0 to 1.5 eV": 0.54}, "shares_at_the_fermi_level_percent": {"Sn 5p": 46, "Ba 5d": 21, "Ge 4p": 13, "Ir 5d": 11, "Sn 5s": 4, "the rest": 5}, "states_at_the_fermi_level_per_eV_per_atom_of_its_element": {"Ba 5d": 0.31, "Ir 5d": 0.17, "Sn 5s": 0.055, "Sn 5p": 0.68, "Ge 4s": 0.007, "Ge 4p": 0.19}}, "structure": {"origin_choice": 2, "cell": {"a": 4.217, "c": 12.179}, "sites": [["Ba", "2c", 0.25, 0.25, 0.2422], ["Ir", "2a", 0.75, 0.25, 0], ["Sn", "2b", 0.75, 0.25, 0.5], ["Ge", "2c", 0.25, 0.25, 0.8952]], "relaxed_in": "r²SCAN", "starting_structure": "a calculated one from the Alexandria database"}, "ground_state": {"method": "r²SCAN", "program": "our DFT code", "energy_above_hull_meV_per_atom": 96, "magnetic_order": "none"}, "notes_on_the_results": {"notes": ["Within 1.5 eV of the Fermi level the density of states, per eV and atom and averaged over about 0.1 eV, is highest (1.18) at the lower end of that range. Within 1.5 eV of the Fermi level it is lowest (0.30) at −0.20 eV."]}, "run_times": {"this_property": ["Our DFT code, r²SCAN single point with density of states, 2 runs (8 atoms, 243 k-points, 1,536-point k-mesh for the density of states): 14 to 22 s each on 16 vCPUs (AMD EPYC).", "Of these, the runs added for the analysis of the shells (methods run: r²SCAN) used 3.7 vCPU-minutes.", "Of these, the runs added for the analysis of the Fermi level (methods run: r²SCAN) used 5.9 vCPU-minutes.", "A calculation may also rest on runs that weren't added for it."]}}